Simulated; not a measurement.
{"formula": "Ba2Ac2Fe4O11", "space_group": "Cmmm", "property": "magnetic ground state among collinear orders", "method": {"name": "r²SCAN+U (U = 2.5 eV on Fe)", "program": "dft", "known_error": "On oxides and halides with a U in our tests, it told rightly whether a magnet has a net moment or is an antiferromagnet in 158 of 184, missed measured ordered moments by 0.3 μB on average, and gave an order to 10 of 11 that really have none."}, "notes": ["The moments are spins alone, and a site's is that within a sphere whose radius is about 0.4 of its atom's shortest bond.", "A label such as Fe1 counts that element's sites, in the structure's order.", "The values with spin–orbit coupling rest on a further run, with no atom moved and the spins started along c. All the others leave it out.", "In our tests on oxides, the gap in r²SCAN with a U missed measured ones by 0.5 eV on average, and was about as often too wide as too narrow."], "caution": "Some of these results are doubtful; see the notes after them.", "structure": {"cell": {"a": 8.077, "b": 15.899, "c": 3.979}, "sites": [["Ba", "4e", 0.25, 0.25, 0], ["Fe", "4j", 0, 0.1313, 0.5], ["Fe", "4j", 0, 0.3749, 0.5], ["Ac", "4g", 0.265, 0, 0], ["O", "2c", 0.5, 0, 0.5], ["O", "4i", 0, 0.0997, 0], ["O", "4i", 0, 0.3785, 0], ["O", "4j", 0, 0.2497, 0.5], ["O", "8q", 0.2401, 0.1114, 0.5]], "relaxed_in": "r²SCAN+U (U = 2.5 eV on Fe)", "starting_structure": "a guess, made by putting other elements into another crystal's structure, and relaxing or resizing it with learned potentials"}, "values": {"magnetic_order": "antiferromagnetic", "kind_of_order_is_decided_in_this_method": true, "net_moment_μB_per_formula_unit": 0.0, "site_moments_μB": {"Fe1": [3.73, -3.73], "Fe2": [3.89, -3.89], "O4": [0.09, -0.09], "O5": [0.04, -0.04]}, "with_spin_orbit": {"sizes_of_spin_moments_μB": {"Fe": {"from": 3.73, "to": 3.88}}}, "without_it_on_the_same_k_points": {"sizes_of_spin_moments_μB": {"Fe": {"from": 3.73, "to": 3.89}}}, "list_of_orders": [{"order": "the ground state's order (spins opposed in all of the Fe1–Fe2 pairs at 3.90 Å, all of the Fe2–Fe2 pairs at 3.98 Å, all of the Fe1–Fe1 pairs at 3.99 Å and all of the Fe1–Fe2 pairs at 4.05 Å)", "energy_meV_per_magnetic_atom": -270}, {"order": "spins opposed in all of the Fe1–Fe2 pairs at 3.90 Å, none of the Fe2–Fe2 pairs at 3.98 Å, all of the Fe1–Fe1 pairs at 3.99 Å and all of the Fe1–Fe2 pairs at 4.05 Å", "energy_meV_per_magnetic_atom": -247}, {"order": "spins opposed in all of the Fe1–Fe2 pairs at 3.90 Å, all of the Fe2–Fe2 pairs at 3.98 Å, all of the Fe1–Fe1 pairs at 3.99 Å and half of the Fe1–Fe2 pairs at 4.05 Å", "energy_meV_per_magnetic_atom": -238}, {"order": "parallel spins", "energy_meV_per_magnetic_atom": 0}]}, "ground_state": {"method": "r²SCAN+U", "program": "dft", "energy_above_hull_meV_per_atom": 0}, "notes_on_the_results": {"notes": ["By their coarse meshes of k-points, the list's energies can be several meV off.", "Spins are opposed in all of the Fe1–Fe2 pairs at 3.87 Å and in all of the Fe1–Fe1 pairs at 3.98 Å. The pairs that O bridges at over 140° are Fe–O–Fe at 3.87 to 4.04 Å (152 to 180°), all opposed.", "This is the lowest state found from 27 collinear starts. The list's distances and energies, per Fe, are from rougher runs with fewer k-points, on the structure relaxed from parallel spins. With the two compared states relaxed and with the full k-points, this state lies 275 meV per Fe below parallel spins. The list leaves out further states, from −212 up."]}}